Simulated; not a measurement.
{"formula": "Sc3Pt4Al4", "space_group": "Immm", "property": "relaxed structure and formation energy", "method": {"name": "r²SCAN", "program": "dft", "known_error": "On alloys and other crystals with few anions or none in our tests, it missed measured formation enthalpies by 0.05 eV per atom and volumes by 1.5% on average. Its competing phases and elements may have used any of our builds. Put on one zero, their energies agreed within 0.13 meV per atom in nine of ten, but about one magnetic run in fifty ended in another state."}, "notes": ["A learned potential took the relaxation's first steps, and DFT finished it. No distortion of lower symmetry was looked for, except any that an order of spins or orbitals brings, so the crystal may be unstable against one.", "The values with spin–orbit coupling rest on a further run, with no atom moved. All the others leave it out.", "The hull is built from a list of measured and predicted phases of these elements, in the same method. Most of those were relaxed by a learned potential and then loosely by DFT, which in a few left the potential's cell as it was.", "In our tests the cohesive energies of 22 transition metals missed by 0.4 eV per atom on average, and a compound carries its elements' errors in proportion.", "The states at the Fermi level are averaged over about 0.1 eV.", "A label such as Sc1 counts that element's sites, in the structure's order.", "The formation energy is relative to hcp Sc (ferromagnetic in r²SCAN, unlike the real metal; the moments lower that metal by about 40 meV per Sc atom), fcc Pt and fcc Al.", "Our list of phases has no other structure of this formula, so none was compared."], "values": {"formation_energy_eV_per_atom": -1.13, "energy_above_hull_meV_per_atom": 87, "cohesive_energy_eV_per_atom": 5.6, "band_gap_eV": 0.0, "states_at_fermi_level_per_eV_per_atom": 0.59, "unenhanced_sommerfeld_coefficient_mJ_per_K2_per_mol_of_atoms": 1.39, "density_g_per_cm3": 8.86, "volume_Å3_per_atom": 17.43, "magnetic_order": "none", "formation_energy_with_spin_orbit_eV_per_atom": -1.122, "band_gap_with_spin_orbit_eV": 0.0, "states_at_fermi_level_with_spin_orbit_per_eV_per_atom": 0.61, "dimensions_of_bonding": 3, "is_polar": false, "nearest_neighbours_Å": {"Pt–Al": 2.51, "Sc–Pt": 2.91}, "neighbours": {"Sc1": "6 Pt (4 at 2.91 and 2 at 2.95 Å) [octahedron]", "Sc2": "6 Pt (4 at 2.92 and 2 at 3.04 Å), 6 Al (4 at 3.01 and 2 at 3.16 Å) and 1 Sc at 3.18 Å", "Pt1": "2 Al at 2.51 Å (148° apart), 1 Pt at 2.79 Å and 6 Sc (2 at 2.91 and 4 at 2.92 Å)", "Pt2": "6 Al (4 at 2.51 and 2 at 2.56 Å) and 3 Sc (1 at 2.95 and 2 at 3.04 Å)", "Al": "4 Pt (3 at 2.51 and 1 at 2.56 Å), 3 Al (1 at 2.82 and 2 at 2.92 Å) and 3 Sc (2 at 3.01 and 1 at 3.16 Å)"}, "lowest_mixture_of_other_formulas": [{"formula": "ScPtAl", "space_group": "Pnma", "share_of_atoms": 0.75, "formation_energy_eV_per_atom": -1.232, "structure_is_by_analogy": true}, {"formula": "ScPt3Al2", "space_group": "P6_3/mmc", "share_of_atoms": 0.136, "formation_energy_eV_per_atom": -1.243, "structure_is_by_analogy": true}, {"formula": "Pt2Al3", "space_group": "P-3m1", "share_of_atoms": 0.114, "formation_energy_eV_per_atom": -1.083, "structure_is_from": "the Materials Project"}], "energy_above_that_mixture_meV_per_atom": 87}, "structure": {"cell": {"a": 4.008, "b": 7.008, "c": 13.649}, "sites": [["Sc", "2a", 0, 0, 0], ["Sc", "4j", 0.5, 0, 0.3834], ["Pt", "4h", 0, 0.1994, 0.5], ["Pt", "4i", 0, 0, 0.216], ["Al", "8l", 0, 0.2989, 0.3236]], "relaxed_in": "r²SCAN", "before_relaxation": {"source": "a guess, made by putting other elements into a known structure and scaling its cell", "space_group": "Immm", "cell": {"a": 4.065, "b": 7.07, "c": 13.849}, "sites": [["Sc", "2a", 0, 0, 0], ["Sc", "4j", 0.5, 0, 0.3821], ["Pt", "4h", 0, 0.2163, 0.5], ["Pt", "4i", 0, 0, 0.22], ["Al", "8l", 0, 0.3063, 0.3201]]}}, "notes_on_the_results": {"notes": ["No lower state came from starting with parallel or opposed spins."]}, "run_times": {"relaxation_and_ground_state": ["The learned potential PET-MAD, first guess at the structure, which DFT may not use (11 atoms): 13 s on 4 vCPUs (AMD EPYC).", "r²SCAN single point, 9 runs (11 atoms): from 10 s (192 k-points, light settings) to 27 s (192 k-points, spin-polarised, light settings) on 4 vCPUs (AMD EPYC), summing to 2.5 min.", "r²SCAN single point, 3 runs (22 atoms, spin-polarised, light settings): from 12 s (96 k-points) to 20 s (120 k-points) on 16 vCPUs (AMD EPYC), summing to 48 s.", "r²SCAN relaxation, 2 runs (11 atoms): 10 s (192 k-points, 5 steps) and 15 s (480 k-points, 4 steps) on 16 vCPUs (AMD EPYC).", "r²SCAN single point with band energies (11 atoms, 240 k-points, bands at 193 k-points): 10 s on 16 vCPUs (AMD EPYC).", "r²SCAN single point with density of states (11 atoms, 135 k-points, 1,080-point k-mesh for the density of states): 9 s on 16 vCPUs (AMD EPYC).", "r²SCAN+SOC single point with density of states (11 atoms, 135 k-points, 1,080-point k-mesh for the density of states): 28 s on 16 vCPUs (AMD EPYC).", "Together these used 43 vCPU-minutes."]}}